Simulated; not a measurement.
{"material": "amorphous B₀.₈Ge₀.₂O₁.₆ on Si", "family": "amorphous insulators on silicon, germanium and other cubic channels", "design": {"channel": "Si", "host": "B", "guest": "Ge", "share": 0.2, "nitrogen": 0}, "what": "one cell of amorphous B₀.₈Ge₀.₂O₁.₆", "formula": "B40Ge10O80", "method": "Quenched from the melt with the learned potential PET-MAD, which also gave the vibrations, and relaxed with its cell in r²SCAN (our DFT code). The gap with vibrations is from one snapshot, so its difference from the gap at rest is noisy. A gap is at Γ. It passes over one filled level for every 20 anions, and up to as many empty ones that are spread over fewer than ten atoms. The optical permittivity is from r²SCAN in VASP.", "check_against_measurements": {"summary": "This method failed its check, against internal photoemission from one group on 12 channels and photoemission from seven groups on silicon. Between channels, a change in the insulator's conduction edge over the channel's valence edge was 0.68 eV off (root mean square), where 0.5 was allowed and predicting no change gives 0.70. A change of insulator was 0.69 eV off for electrons, against 0.64, and 0.87 for holes, against 0.92. Without silica, both were about twice as far off as predicting no change. Against internal photoemission, the conduction edges of insulators other than silica lay 0.5 eV too low on silicon, on average, and 0.5 eV too high on germanium. Barriers for holes were 0.7 eV too high on average, and Al₂O₃'s and HfO₂'s on silicon 0.9 to 2.3 eV too high. Nine of the alloy channels weren't compared, SiGe among them. The channel's gap, which the barrier for electrons subtracts, is unchecked, as are the density, the permittivity and the bonds.", "properties": {}}, "caveats": ["By our own rule, a cell is partly crystallised if its cations' strongest Bragg peak is over half a perfect crystal's. Glassy ones have 0.15 to 0.4 of it, and some lie between.", "The hybrid's gaps of these glasses can miss those of real films by about 2 eV either way. Silica's is 9.9 eV against a measured 8.9 (Afanas'ev and Stesmans, 2000)."], "quench_ps": 14.4, "partly_crystallised": false, "density_g_cm3": 1.965, "optical_permittivity_zz": 2.004, "gap_ev": {"r2scan": 5.424, "hse06": 6.62, "dielectric_dependent_pbe0": 10.054, "dielectric_dependent_pbe0_with_vibrations": 9.712}, "cations": {"B": {"anions_around": 3.025, "median_bond_angstrom": 1.368}, "Ge": {"anions_around": 4.0, "median_bond_angstrom": 1.743}}, "largest_force_left_ev_angstrom": 0.042, "structure_from_learned_potential": {"lattice_angstrom": [[12.534, 0.0, 0.0], [0.0, 12.534, 0.0], [0.0, 0.0, 12.534]], "sites_fractional": [["O", 0.2656, 0.4701, 0.2694], ["O", 0.8394, 0.5604, 0.4052], ["B", 0.6272, 0.8528, 0.568], ["O", 0.6884, 0.3198, 0.8625], ["O", 0.9292, 0.5355, 0.8833], ["B", 0.2797, 0.5314, 0.3586], ["O", 0.9486, 0.9676, 0.5129], ["O", 0.9126, 0.6882, 0.2841], ["O", 0.6278, 0.9119, 0.2425], ["B", 0.8876, 0.2472, 0.4923], ["O", 0.3639, 0.6014, 0.3577], ["B", 0.0849, 0.2207, 0.2183], ["O", 0.573, 0.1859, 0.5756], ["B", 0.7204, 0.9613, 0.2737], ["O", 0.6902, 0.094, 0.9396], ["B", 0.7379, 0.5721, 0.0318], ["O", 0.6798, 0.3681, 0.6791], ["B", 0.2411, 0.9102, 0.7221], ["B", 0.8366, 0.0978, 0.193], ["O", 0.1209, 0.3151, 0.488], ["B", 0.4469, 0.5921, 0.2858], ["B", 0.4582, 0.0172, 0.7881], ["B", 0.1185, 0.7862, 0.176], ["B", 0.1643, 0.2192, 0.4635], ["O", 0.266, 0.6546, 0.8121], ["O", 0.6024, 0.9891, 0.0713], ["B", 0.1545, 0.6135, 0.0787], ["O", 0.5028, 0.0613, 0.6993], ["O", 0.1279, 0.1311, 0.5176], ["Ge", 0.1442, 0.434, 0.2079], ["B", 0.9748, 0.7739, 0.3128], ["O", 0.8845, 0.14, 0.5022], ["O", 0.3457, 0.7688, 0.1523], ["O", 0.0282, 0.2021, 0.0012], ["O", 0.3906, 0.1455, 0.2961], ["O", 0.6164, 0.7842, 0.4828], ["O", 0.9981, 0.6743, 0.7692], ["O", 0.6722, 0.2844, 0.084], ["B", 0.6818, 0.705, 0.452], ["B", 0.9135, 0.4152, 0.5535], ["Ge", 0.1971, 0.0087, 0.5116], ["Ge", 0.0986, 0.4434, 0.4392], ["O", 0.9626, 0.812, 0.4141], ["Ge", 0.7192, 0.2293, 0.9656], ["O", 0.5781, 0.7352, 0.8783], ["B", 0.4538, 0.233, 0.3159], ["B", 0.0122, 0.5861, 0.8338], ["O", 0.7384, 0.9641, 0.3815], ["O", 0.8637, 0.3444, 0.2114], ["O", 0.8055, 0.4678, 0.567], ["O", 0.4695, 0.3133, 0.2462], ["O", 0.8837, 0.1203, 0.0958], ["O", 0.2633, 0.8068, 0.6965], ["O", 0.4212, 0.7066, 0.7236], ["B", 0.9246, 0.0603, 0.5633], ["Ge", 0.7024, 0.7673, 0.9319], ["O", 0.5716, 0.2268, 0.7556], ["O", 0.7411, 0.7148, 0.3611], ["O", 0.1984, 0.6567, 0.9874], ["O", 0.7942, 0.7311, 0.8324], ["O", 0.7898, 0.9979, 0.1986], ["O", 0.2351, 0.9864, 0.6438], ["Ge", 0.1083, 0.0993, 0.0505], ["O", 0.1853, 0.8573, 0.1281], ["B", 0.5844, 0.9082, 0.1434], ["B", 0.7553, 0.4432, 0.6759], ["Ge", 0.7372, 0.3771, 0.1703], ["O", 0.0062, 0.2398, 0.2871], ["B", 0.556, 0.1682, 0.4702], ["O", 0.4887, 0.6773, 0.2316], ["O", 0.8292, 0.1654, 0.2747], ["B", 0.8916, 0.2619, 0.2917], ["O", 0.4976, 0.4981, 0.2727], ["O", 0.4602, 0.9092, 0.8036], ["O", 0.1209, 0.9029, 0.4637], ["O", 0.1418, 0.5059, 0.0885], ["O", 0.3352, 0.9063, 0.02], ["O", 0.1112, 0.1168, 0.1883], ["O", 0.9782, 0.0114, 0.8447], ["O", 0.8564, 0.2496, 0.9588], ["Ge", 0.2979, 0.0034, 0.9264], ["O", 0.1482, 0.3001, 0.1742], ["B", 0.1927, 0.6219, 0.884], ["B", 0.2888, 0.8448, 0.097], ["B", 0.7777, 0.5499, 0.4925], ["B", 0.0017, 0.9429, 0.928], ["O", 0.9316, 0.0678, 0.6722], ["O", 0.8031, 0.4997, 0.7508], ["O", 0.738, 0.5104, 0.1201], ["O", 0.9092, 0.3118, 0.5822], ["O", 0.8705, 0.3016, 0.4014], ["B", 0.6457, 0.3048, 0.7655], ["B", 0.6632, 0.0018, 0.4493], ["O", 0.9942, 0.48, 0.5278], ["B", 0.3109, 0.1265, 0.368], ["O", 0.2132, 0.5252, 0.4471], ["O", 0.6449, 0.384, 0.2748], ["B", 0.8312, 0.6543, 0.3468], ["O", 0.2321, 0.107, 0.9893], ["O", 0.9758, 0.8361, 0.9252], ["O", 0.3016, 0.0304, 0.4197], ["B", 0.4527, 0.7576, 0.1686], ["B", 0.9224, 0.1918, 0.0222], ["O", 0.2228, 0.9385, 0.8265], ["B", 0.6709, 0.9968, 0.9882], ["O", 0.124, 0.6778, 0.1606], ["O", 0.6026, 0.0864, 0.4166], ["Ge", 0.5229, 0.7913, 0.7641], ["O", 0.401, 0.0734, 0.8614], ["O", 0.7461, 0.5282, 0.9304], ["Ge", 0.9205, 0.7824, 0.8089], ["O", 0.5205, 0.8256, 0.1165], ["B", 0.0114, 0.8967, 0.4634], ["O", 0.7199, 0.9064, 0.9458], ["O", 0.7239, 0.6817, 0.0415], ["O", 0.4976, 0.2421, 0.4169], ["B", 0.5472, 0.1575, 0.6753], ["O", 0.0441, 0.8235, 0.2454], ["O", 0.9215, 0.8834, 0.7133], ["B", 0.5374, 0.3984, 0.2649], ["B", 0.3151, 0.724, 0.7463], ["O", 0.2454, 0.2125, 0.3905], ["O", 0.0509, 0.4623, 0.3097], ["O", 0.0503, 0.9768, 0.0172], ["B", 0.9438, 0.987, 0.7438], ["O", 0.6211, 0.8154, 0.6701], ["O", 0.6956, 0.6149, 0.5173], ["O", 0.6478, 0.9574, 0.5489], ["O", 0.1128, 0.5528, 0.8552], ["B", 0.8243, 0.5226, 0.8572]]}, "structure_after_r2scan": {"lattice_angstrom": [[13.554, -0.297, 0.69], [-0.297, 12.144, 0.273], [0.69, 0.273, 12.571]], "sites_fractional": [["O", 0.2727, 0.4618, 0.2492], ["O", 0.8586, 0.5766, 0.4066], ["B", 0.6036, 0.8257, 0.5662], ["O", 0.7198, 0.3166, 0.8636], ["O", 0.9239, 0.5324, 0.899], ["B", 0.291, 0.5122, 0.3409], ["O", 0.9477, 0.9627, 0.5182], ["O", 0.9044, 0.7072, 0.2631], ["O", 0.6122, 0.9088, 0.2352], ["B", 0.8892, 0.2488, 0.4868], ["O", 0.379, 0.5702, 0.3412], ["B", 0.0697, 0.214, 0.2109], ["O", 0.6232, 0.1934, 0.5789], ["B", 0.699, 0.9558, 0.2646], ["O", 0.7288, 0.0975, 0.9431], ["B", 0.7355, 0.5729, 0.0361], ["O", 0.7074, 0.3766, 0.6868], ["B", 0.2246, 0.9064, 0.7225], ["B", 0.8288, 0.0986, 0.1907], ["O", 0.1075, 0.3025, 0.4795], ["B", 0.4575, 0.5877, 0.2629], ["B", 0.4536, 0.0331, 0.7781], ["B", 0.1188, 0.7815, 0.1636], ["B", 0.1612, 0.2115, 0.4744], ["O", 0.2364, 0.6764, 0.7898], ["O", 0.6089, 0.9918, 0.0604], ["B", 0.1554, 0.6084, 0.0724], ["O", 0.4958, 0.1, 0.6938], ["O", 0.1145, 0.1155, 0.5189], ["Ge", 0.1579, 0.423, 0.2048], ["B", 0.9695, 0.7847, 0.2959], ["O", 0.8929, 0.1382, 0.5005], ["O", 0.3355, 0.7581, 0.1281], ["O", 0.0325, 0.2006, 0.9922], ["O", 0.4083, 0.1511, 0.3561], ["O", 0.6163, 0.7577, 0.4814], ["O", 0.9937, 0.6749, 0.7736], ["O", 0.6919, 0.2833, 0.0885], ["B", 0.6898, 0.6913, 0.4538], ["B", 0.9272, 0.4247, 0.5511], ["Ge", 0.1718, 0.9889, 0.5088], ["Ge", 0.1083, 0.4398, 0.4343], ["O", 0.9474, 0.8236, 0.3959], ["Ge", 0.7499, 0.2347, 0.9714], ["O", 0.5831, 0.7499, 0.8884], ["B", 0.4655, 0.2451, 0.3668], ["B", 0.0054, 0.5877, 0.8443], ["O", 0.7095, 0.9487, 0.3718], ["O", 0.853, 0.3514, 0.214], ["O", 0.8349, 0.4864, 0.5775], ["O", 0.4661, 0.3345, 0.2986], ["O", 0.8855, 0.1249, 0.0948], ["O", 0.3081, 0.845, 0.7122], ["O", 0.4066, 0.7223, 0.8027], ["B", 0.9284, 0.0601, 0.5643], ["Ge", 0.7018, 0.7685, 0.9269], ["O", 0.6123, 0.2161, 0.7651], ["O", 0.74, 0.6992, 0.3532], ["O", 0.1941, 0.6604, 0.9766], ["O", 0.7905, 0.7301, 0.8248], ["O", 0.7698, 0.0022, 0.1896], ["O", 0.1767, 0.9371, 0.6379], ["Ge", 0.0906, 0.0874, 0.0455], ["O", 0.1892, 0.8514, 0.1078], ["B", 0.5696, 0.9205, 0.1424], ["B", 0.7815, 0.4525, 0.6858], ["Ge", 0.7387, 0.3777, 0.1774], ["O", 0.9892, 0.2523, 0.2618], ["B", 0.5822, 0.1755, 0.4857], ["O", 0.4727, 0.6843, 0.2036], ["O", 0.8253, 0.16, 0.2762], ["B", 0.8828, 0.2632, 0.2867], ["O", 0.5315, 0.5157, 0.2479], ["O", 0.5024, 0.9436, 0.8114], ["O", 0.1011, 0.8975, 0.442], ["O", 0.155, 0.4966, 0.0836], ["O", 0.3273, 0.8861, 0.9795], ["O", 0.0797, 0.1047, 0.1825], ["O", 0.9706, 0.0131, 0.8459], ["O", 0.8777, 0.2664, 0.9608], ["Ge", 0.271, 0.99, 0.9099], ["O", 0.1549, 0.2827, 0.184], ["B", 0.1778, 0.6316, 0.8759], ["B", 0.2847, 0.8309, 0.0709], ["B", 0.8027, 0.562, 0.501], ["B", 0.9842, 0.9378, 0.9285], ["O", 0.9352, 0.0738, 0.6715], ["O", 0.8258, 0.5005, 0.761], ["O", 0.7446, 0.5162, 0.1283], ["O", 0.9106, 0.3163, 0.5709], ["O", 0.8671, 0.3003, 0.3972], ["B", 0.6788, 0.3007, 0.7729], ["B", 0.6461, 0.9905, 0.4482], ["O", 0.0097, 0.4873, 0.5216], ["B", 0.3166, 0.1277, 0.4062], ["O", 0.2246, 0.5085, 0.4334], ["O", 0.6396, 0.3725, 0.2788], ["B", 0.8332, 0.6604, 0.3371], ["O", 0.2139, 0.0864, 0.9893], ["O", 0.9519, 0.8286, 0.9293], ["O", 0.2873, 0.02, 0.4362], ["B", 0.4304, 0.7693, 0.1558], ["B", 0.9321, 0.1989, 0.0184], ["O", 0.1885, 0.9376, 0.8224], ["B", 0.6896, 0.9984, 0.9872], ["O", 0.1186, 0.6693, 0.1549], ["O", 0.607, 0.0893, 0.4252], ["Ge", 0.5165, 0.8051, 0.7902], ["O", 0.3643, 0.0617, 0.8251], ["O", 0.7488, 0.5247, 0.9377], ["Ge", 0.9144, 0.7781, 0.8113], ["O", 0.4814, 0.8675, 0.1301], ["B", 0.9991, 0.8976, 0.4515], ["O", 0.7332, 0.9063, 0.9463], ["O", 0.7103, 0.6815, 0.0394], ["O", 0.5203, 0.2509, 0.4519], ["B", 0.5772, 0.1698, 0.6781], ["O", 0.0503, 0.8268, 0.2321], ["O", 0.9303, 0.8847, 0.715], ["B", 0.546, 0.4086, 0.2757], ["B", 0.3178, 0.7481, 0.7705], ["O", 0.2569, 0.2153, 0.427], ["O", 0.07, 0.4608, 0.308], ["O", 0.0297, 0.9651, 0.0151], ["B", 0.946, 0.9908, 0.7454], ["O", 0.5766, 0.7793, 0.6653], ["O", 0.7205, 0.6163, 0.5303], ["O", 0.6184, 0.937, 0.5466], ["O", 0.0976, 0.5615, 0.8648], ["B", 0.8306, 0.518, 0.8686]]}, "run_times": ["r²SCAN and HSE06 on the channel's crystal in our DFT code (8 atoms): 26 s on 16 vCPUs (Intel Xeon).", "melt, quench and vibrations of the glass with PET-MAD, 6 runs (130 atoms): 2,185 to 4,788 s each on 4 vCPUs (AMD EPYC, Intel Xeon).", "r²SCAN relaxation of the glass in our DFT code, 6 runs (130 atoms): 280 to 979 s each on 16 vCPUs (AMD EPYC, Intel Xeon).", "levels of the glass in our DFT code, once with HSE06 and twice with dielectric-dependent PBE0, 6 runs (130 atoms): 328 to 1,250 s each on 16 vCPUs (AMD EPYC, Intel Xeon).", "melt and quench of the insulator on the channel with PET-MAD, 10 runs (247 atoms): 1,044 to 1,626 s each on 16 vCPUs (AMD EPYC).", "r²SCAN relaxation of the stack in our DFT code, 10 runs (247 atoms): 166 to 711 s each on 16 vCPUs (AMD EPYC, Intel Xeon)."]}